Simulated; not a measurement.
{"material": "amorphous Hf₆₇Si₂₇Zr₆ oxide", "nominal_atomic_percent": {"Hf": 22.33, "O": 66.67, "Si": 9.0, "Zr": 2.0}, "how_its_cells_were_made": "The learned potential PET-MAD-S 1.6 cooled 6 melts of about 100 atoms (starting temperature 4200 to 4500 K) at 92 to 99 K/ps, with its pressure corrected to DFT's, to 45% of their starting temperature, and then to 300 K in a few ps. VASP, in r²SCAN+rVV10 without spin, then relaxed each glass's atoms and volume at 0 K. Springs kept the hot anions from pairing. So fast a quench leaves more disorder than a real glass has, and the composition may really crystallise or unmix.", "cell": "Number 1 of 6. One cell's values scatter about the glass's.", "atoms_in_the_cell": {"Hf": 22, "O": 66, "Si": 9, "Zr": 2}, "structure": {"method": "A learned potential's quench, last relaxed in r²SCAN+rVV10 by our DFT code.", "cubic_cell_side_angstrom": 10.758, "positions_angstrom": {"Hf": [[5.88, 3.84, 7.2], [7.59, 3.71, 3.66], [2.1, 7.82, 2.3], [7.2, 6.72, 6.23], [3.16, 1.85, 7.64], [1.66, 5.05, 7.4], [5.55, 7.77, 2.89], [9.06, 5.43, 9.14], [10.33, 8.75, 5.23], [10.47, 2.07, 10.63], [5.2, 2.14, 9.89], [8.15, 1.07, 5.37], [3.36, 7.29, 9.26], [5.28, 10.02, 7.1], [2.76, 9.87, 4.81], [4.99, 1.74, 4.77], [1.77, 5.13, 4.09], [2.83, 10.56, 10.17], [2.15, 5.0, 0.5], [3.9, 6.75, 5.59], [0.52, 10.4, 1.73], [6.73, 7.2, 10.53]], "O": [[10.5, 6.52, 10.0], [9.59, 7.77, 3.65], [3.8, 0.47, 6.09], [4.35, 2.89, 6.21], [2.84, 6.88, 7.35], [6.96, 2.56, 8.58], [5.05, 0.89, 8.26], [3.86, 4.22, 1.2], [0.37, 8.33, 1.05], [5.82, 5.99, 1.87], [1.54, 0.84, 4.94], [7.55, 1.33, 3.29], [9.05, 3.63, 10.23], [6.73, 9.33, 9.64], [9.47, 1.44, 1.45], [2.27, 3.24, 3.76], [9.03, 2.26, 6.96], [2.29, 5.43, 9.31], [1.73, 3.12, 7.49], [4.1, 8.78, 5.96], [1.92, 0.17, 8.16], [1.19, 1.36, 2.36], [0.92, 3.55, 0.18], [7.34, 5.27, 10.42], [2.43, 9.73, 1.2], [3.14, 1.77, 9.78], [6.53, 2.86, 0.48], [1.11, 9.37, 3.48], [4.83, 0.26, 0.09], [1.43, 9.1, 6.28], [5.44, 5.72, 6.76], [7.17, 0.11, 0.97], [9.33, 10.36, 4.95], [7.15, 8.84, 3.3], [0.8, 0.38, 10.6], [10.21, 9.8, 7.45], [3.59, 0.92, 3.52], [1.34, 5.83, 2.2], [5.14, 6.67, 9.54], [5.86, 7.04, 4.74], [6.2, 0.26, 5.39], [9.18, 2.82, 4.55], [2.9, 4.99, 5.77], [7.67, 0.23, 7.45], [9.48, 9.01, 9.89], [7.86, 4.93, 7.37], [3.82, 8.67, 3.27], [0.32, 5.08, 5.46], [9.2, 1.15, 9.37], [8.15, 7.57, 1.28], [6.74, 2.82, 5.49], [7.96, 7.12, 8.85], [5.51, 3.62, 3.28], [5.59, 8.62, 0.97], [6.65, 8.53, 7.02], [2.86, 7.07, 0.53], [4.54, 3.54, 8.63], [3.86, 5.76, 3.42], [3.86, 9.24, 8.94], [1.2, 8.62, 9.15], [2.07, 7.18, 4.44], [8.07, 5.25, 4.84], [9.06, 7.7, 6.45], [9.19, 9.93, 2.25], [8.3, 4.19, 1.92], [10.42, 4.8, 7.85]], "Si": [[4.76, 4.82, 2.41], [8.25, 0.56, 2.04], [6.07, 9.98, 0.21], [7.74, 3.91, 0.45], [10.72, 8.09, 10.26], [2.07, 1.66, 3.66], [1.02, 9.65, 7.78], [8.54, 8.39, 2.59], [8.22, 1.59, 8.22]], "Zr": [[8.42, 9.07, 8.18], [9.42, 4.17, 6.09]]}}, "density": {"method": "The volume that VASP's r²SCAN+rVV10 gave after the learned potential's quench.", "known_error": "It was 4% from the measured density (root mean square) in 45 oxide glasses and dense films.", "g_per_cm3": 7.22}, "thermal_conductivity": {"method": "Calculated by the harmonic theory of Allen and Feldman, in r²SCAN+rVV10 without spin, by our plane-wave PAW DFT code. That relaxed the cell's atoms again at its volume, to 0.003 eV/Å, and found its force constants by perturbation theory, at 500 eV and Γ. They were interpolated to 4×4×4 wavevectors, with the long-ranged forces of the Born charges. A mode's diffusivity sums its couplings to the others by the heat flux, and we gave that sum's delta function a Gaussian's standard deviation of 1.2 meV, which is four spacings of the lower half of the modes. The modes have Bose–Einstein statistics, and the structure is frozen at every temperature. Anharmonicity, the long free paths of sound waves, any electrons' heat and a film's interfaces are left out.", "known_error": "It usually reads low, and it failed its check on films. For about 55 bulk oxide glasses at room temperature, it gave a median 0.8 of the measured value, and 0.65 to 1.1 for eight in ten. About a quarter of those were measured as diffusivities, which we multiplied by our own heat capacities. For 19 oxide and nitride films the median was 0.8 too, but that range was 0.5 to 1.6, and it predicted the changes between one laboratory's films no better than assuming none. In–Zn and In–Ga–Zn oxides read 0.45 to 0.75, and no oxide of Hf or Zr could be checked. Other temperatures are nearly unchecked, and the cold values can be much lower still, as Si₃N₄'s was at 100 K.", "at_300_k_w_per_m_k": 0.672, "along_x_y_and_z_at_300_k_w_per_m_k": [0.636, 0.69, 0.689], "by_temperature_w_per_m_k": {"100 K": 0.326, "150 K": 0.449, "200 K": 0.546, "250 K": 0.618, "300 K": 0.672, "400 K": 0.742, "500 K": 0.783, "600 K": 0.808}}, "dielectric_response": {"method": "Perturbation theory in r²SCAN+rVV10 by our DFT code, on a shifted 2×2×2 mesh, with the ions' part from the harmonic modes at Γ. One soft mode can dominate that part in a cell.", "known_error": "These weren't themselves checked against measurements. In 356 oxide cells both constants were a median 2% above those of a method in VASP, whose static constant erred by about 25% against measured oxides. That one was 1.6 to 1.8 times too high for five of nine films with much La or Zr, and only 0.4 to 0.6 of the four highest measured constants, those of Nb₂O₅, SrTa₂O₆, LaLuO₃ and a bismuth borate.", "electronic_dielectric_constant": 3.73, "static_dielectric_constant": 20.1, "mean_born_charges_e": {"Hf": 4.81, "O": -2.23, "Si": 3.54, "Zr": 4.84}}, "run_times": ["r²SCAN+rVV10 relaxation, perturbation theory with a field and Allen–Feldman sums in our DFT code (99 atoms): 671 s on 16 vCPUs (AMD EPYC)."]}